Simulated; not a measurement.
{"formula": "Ca2MnWO6", "space_group": "P2_1/c", "property": "lattice thermal conductivity", "of": {"temperature_K": 600}, "method": {"name": "the phonons' Boltzmann equation with three-phonon, four-phonon and isotope scattering but none by spins, and wave-like tunnelling between branches, on forces from r²SCAN+U", "program": "The DFT code, phono3py 4.13 and FourPhonon 1.3, with our own scripts for the force constants", "known_error": "In our test of r²SCAN near 300 K on 7 crystals with such strongly damped phonons, it was typically a factor of 1.4 from the measured value, and mostly too low. None of those was a metal or a magnet, or held hydrogen."}, "notes": ["The crystal is taken as perfectly ordered, and any mixing of its elements on one kind of site, as in a solid solution, would usually lower the conductivity, and greatly if their masses differ widely.", "The conductivity is a mean over directions, for the perfect lattice as it is at 0 K, whether or not that survives to this temperature.", "The force constants were fitted to the forces in 36 randomly displaced supercells, with Born charges found by perturbation theory with PBEsol+U, on the crystal as relaxed in that, with a U of 3.9 eV on Mn and 6.2 eV on W.", "The forces are those of the antiferromagnetic state that was calculated, at 0 K. Heat that the spins carry is left out, and so is their scattering of phonons. That scattering would lower the lattice's part, above all where the spins are disordered. In our test at 300 K, MnF₂, MnO and MnTe, and NiO and Fe₂O₃ with a U, came out at 0.7 to 1.4 times their measured conductivities, but Cr₂O₃ at 3.4 times.", "The strongest bonds set the cubic forces' share, which says little of a loosely held atom.", "The carriers' medians are weighted by the heat that each mode carries, and that of the free path needn't be the product of the other two. These medians follow whichever modes still carry the heat, so more scattering can raise them.", "Branches are counted from the lowest at each wavevector.", "The phonons' mesh has 315 wavevectors, and a listed mode's share of the heat is that of all its equivalent wavevectors together. The modes nearest Γ also stand for the longer waves that the mesh misses, so their shares, and those of the lowest frequencies, depend on the mesh. The four-phonon rates are sampled at random, so the lifetime and share of a mode that is scattered mostly that way can be far off.", "Tunnelling between branches is in the conductivity, and is left out of the shares of the heat and of the medians.", "The grains' walls are taken to scatter every phonon. The values by axis within one grain have the bulk crystal's tunnelling.", "An element's sites are numbered in the order in which the structure lists them.", "The heat capacity and the diffusivity too are the vibrations' alone.", "Wavevectors q are in the reciprocal axes of the conventional cell.", "The values leave out spin–orbit coupling.", "The remaining notes are on the crystal's structure and ground state.", "In our tests on oxides of divalent Mn or Ni, the gap in r²SCAN with a U was mostly too narrow, by up to 1.8 eV.", "r²SCAN+U can choose the wrong magnetic order, or give one to a crystal that really has none."], "caution": "Some of these results are doubtful; see the notes after them.", "values": {"conductivity_W_per_m_K": 2.2, "conductivity_by_axis_W_per_m_K": {"a": 2.2, "b": 2.1, "c": 2.2}, "isotopically_pure_conductivity_W_per_m_K": 2.2, "conductivity_in_100_nm_grains_W_per_m_K": 2.0, "conductivity_by_axis_within_one_100_nm_grain_W_per_m_K": {"a": 2.0, "b": 1.9, "c": 2.0}, "frequency_below_which_heat_is_carried_in_100_nm_grains_cm-1": {"50%": 73, "90%": 271}, "percent_of_heat_by_the_lowest_three_branches_in_100_nm_grains": 65, "lattice_thermal_diffusivity_mm2_per_s": 0.67, "isochoric_heat_capacity_MJ_per_m3_K": 3.22, "heat_carriers": {"median_free_path_nm": 11, "median_speed_km_per_s": 3.0, "median_lifetime_ps": 2.9, "percent_of_heat_capacity_that_carries_half_the_heat": 0.55}, "frequency_below_which_heat_is_carried_cm-1": {"50%": 67, "90%": 233}, "percent_of_heat_by_frequency_cm-1": {"0 to 50": 28, "50 to 100": 46, "100 to 150": 8, "150 to 200": 5, "200 to 250": 3, "250 to 300": 2, "300 to 350": 1, "350 to 400": 2, "over 400": 4}, "percent_of_heat_by_branch": {"1": 21, "2": 25, "3": 24, "4": 4, "5": 3, "6": 1, "7 to 60": 22}, "modes_that_carry_the_most_heat": [{"branch": 3, "at": "q = (1/9, 0, 0)", "equivalent_wavevectors": 2, "frequency_cm-1": 53, "speed_km_per_s": 6.1, "lifetime_ps": 7.9, "percent_of_heat": 4.0}, {"branch": 3, "at": "q = (1/9, 0, −1/5)", "equivalent_wavevectors": 2, "frequency_cm-1": 48, "speed_km_per_s": 6.0, "lifetime_ps": 8.1, "percent_of_heat": 3.7}, {"branch": 3, "at": "q = (0, 1/7, 0)", "equivalent_wavevectors": 2, "frequency_cm-1": 53, "speed_km_per_s": 6.0, "lifetime_ps": 6.1, "percent_of_heat": 3.4}, {"branch": 2, "at": "q = (0, 1/7, 0)", "equivalent_wavevectors": 2, "frequency_cm-1": 32, "speed_km_per_s": 3.7, "lifetime_ps": 14, "percent_of_heat": 3.0}, {"branch": 3, "at": "q = (1/9, 1/7, 0)", "equivalent_wavevectors": 4, "frequency_cm-1": 74, "speed_km_per_s": 5.6, "lifetime_ps": 3.0, "percent_of_heat": 2.3}, {"branch": 3, "at": "q = (0, 1/7, 1/5)", "equivalent_wavevectors": 4, "frequency_cm-1": 76, "speed_km_per_s": 5.5, "lifetime_ps": 3.0, "percent_of_heat": 2.2}, {"branch": 2, "at": "q = (0, 0, 1/5)", "equivalent_wavevectors": 2, "frequency_cm-1": 33, "speed_km_per_s": 3.7, "lifetime_ps": 12, "percent_of_heat": 2.2}, {"branch": 3, "at": "q = (0, 0, 1/5)", "equivalent_wavevectors": 2, "frequency_cm-1": 52, "speed_km_per_s": 5.9, "lifetime_ps": 4.5, "percent_of_heat": 2.2}], "heat_capacity_weighted_anharmonic_linewidth_percent_of_frequency": 6.6, "cubic_forces_at_classical_thermal_displacements_percent_of_harmonic": 23, "four_phonon_percent_of_heat_carrying_phonons_scattering": 15, "tunnelling_percent_of_conductivity": 35}, "structure": {"cell": {"a": 5.446, "b": 5.668, "c": 9.487, "beta": 124.69}, "sites": [["Ca", "4e", 0.2319, 0.0572, 0.7468], ["Mn", "2a", 0, 0, 0], ["W", "2d", 0.5, 0, 0.5], ["O", "4e", 0.1656, 0.1862, 0.4521], ["O", "4e", 0.2611, 0.7186, 0.4415], ["O", "4e", 0.3673, 0.0386, 0.2651]], "relaxed_in": "r²SCAN+U (U = 1.7 eV on Mn and 3 eV on W)", "starting_structure": "a calculated one from the Materials Project"}, "ground_state": {"method": "r²SCAN+U", "program": "dft", "energy_above_hull_meV_per_atom": 0, "magnetic_order": "antiferromagnetic"}, "notes_on_the_results": {"notes": ["The conductivity would be 13% higher without four-phonon scattering, and unchanged in the relaxation-time approximation.", "Our own correction for the longest sound waves, which phono3py's mesh samples poorly, gives 11% of the conductivity.", "Tunnelling isn't calculated again for the mean values without four-phonon scattering, with one isotope of each element and in grains, but is held at 0.76 W/(m K).", "By the fitted force constants, the lowest optical mode at Γ is 83 cm⁻¹, moving the atoms mostly along a, with 60% of its kinetic energy on W, 20% on O (11% on O1) and 16% on Ca; and the lowest mode of the waves that double the cell, at q = (0, 0, 1/2), is 65 cm⁻¹, moving the atoms mostly along a, with 51% of its kinetic energy on W, 22% on O, 16% on Ca and 12% on Mn.", "At 600 K its phonons are strongly damped. Heat then also shifts their frequencies, which is left out, and can change the value by a third or more.", "A separate calculation of its harmonic spectrum, by frozen waves, found no imaginary mode at its own wavevectors.", "The remaining notes are on the crystal's structure and ground state.", "Learned potentials relaxed some other structures of this formula and put them higher, and DFT didn't calculate them, so one may still be lower."]}, "run_times": {"this_property": ["Drawing of randomly displaced supercells: 3 s on 4 vCPUs (AMD EPYC).", "r²SCAN+U single point, 40 runs (spin-polarised): from 34 s (200 atoms, 1 k-point) to 3.7 min (200 atoms, 6 k-points) on 16 vCPUs (AMD EPYC), summing to 55 min.", "PBEsol+U single point, 2 runs (40 atoms, spin-polarised): 15 s (24 k-points) and 38 s (96 k-points) on 16 vCPUs (AMD EPYC).", "PBEsol+U relaxation (40 atoms, 24 k-points, spin-polarised, 5 steps): 23 s on 16 vCPUs (AMD EPYC).", "PBEsol+U single point with band energies, 3 runs (40 atoms, 96 k-points, spin-polarised): from 37 s (bands at 10 k-points) to 84 s (bands at 61 k-points) on 16 vCPUs (AMD EPYC), summing to 2.8 min.", "PBEsol+U DFPT permittivity and Born charges with their ground state (40 atoms, 32 k-points, 128-point k-mesh for the field's response in a reduced basis, spin-polarised): 16 min on 16 vCPUs (AMD EPYC).", "phono3py and FourPhonon, phonon Boltzmann transport with three-phonon scattering and randomly sampled four-phonon processes, after a fit of force constants to given forces (20 atoms, 315 three-phonon q-points): 5.0 min on 16 vCPUs (AMD EPYC).", "Together these used 21 vCPU-hours."]}}